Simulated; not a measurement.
{"formula": "Cs2CdI4", "space_group": "P2_1/m", "property": "electronic permittivity and Born charges", "method": {"name": "HSE06 perturbation theory, with the ions held, on the structure from r²SCAN+rVV10", "program": "dft", "known_error": "In our tests of HSE06 on 19 crystals without moments, the electronic permittivity was typically 2% from the measured one, and at worst 35% too low."}, "notes": ["The indices and the reflectance, at normal incidence, hold well below the gap and above the vibrations, and the polarisability is by Clausius and Mossotti's relation. A single permittivity is a mean over directions, and the single index and the reflectance follow from the mean electronic permittivity. The principal indices are listed lowest first, and the birefringence is their spread.", "Tensors have x along a and y in the plane of a and b, and a Born tensor is that of the atom at its site's listed position, with a row for each direction of the field. An element's sites are numbered in the structure's order.", "The structure's stability wasn't tested in HSE06.", "The values leave out spin–orbit coupling.", "The remaining notes are on the crystal's structure and ground state.", "The gap of a halide in r²SCAN+rVV10 is typically 25 to 35% too narrow, by our tests.", "With spin–orbit coupling a gap in r²SCAN+rVV10 is usually too narrow, so it needn't be nearer the real one than the gap without."], "caution": "Some of these results are doubtful; see the notes after them.", "structure": {"cell": {"a": 7.784, "b": 8.287, "c": 11.015, "beta": 110.95}, "sites": [["Cs", "2e", 0.1575, 0.25, 0.4655], ["Cs", "2e", 0.712, 0.25, 0.9084], ["Cd", "2e", 0.5895, 0.25, 0.2793], ["I", "2e", 0.2155, 0.25, 0.1386], ["I", "2e", 0.6891, 0.25, 0.5517], ["I", "4f", 0.2401, 0.0142, 0.786]], "relaxed_in": "r²SCAN+rVV10", "starting_structure": "a measured one from the Crystallography Open Database"}, "values": {"electronic_permittivity": 3.22, "refractive_index": 1.79, "principal_refractive_indices": [1.78, 1.8, 1.801], "birefringence": 0.02, "reflectance_below_the_gap": 0.081, "electronic_polarisability_Å3_per_formula_unit": 33.7, "electronic_permittivity_tensor": [[3.19, 0, 0.03], [0, 3.24, 0], [0.03, 0, 3.22]], "born_charges_e": [{"site": "Cs1", "mean": 1.26, "tensor": [[1.32, 0, 0.05], [0, 1.19, 0], [0.01, 0, 1.26]]}, {"site": "Cs2", "mean": 1.38, "tensor": [[1.3, 0, 0], [0, 1.31, 0], [0.04, 0, 1.52]]}, {"site": "Cd", "mean": 1.88, "tensor": [[1.9, 0, 0.11], [0, 1.87, 0], [0.08, 0, 1.88]]}, {"site": "I1", "mean": -1.13, "tensor": [[-1.44, 0, -0.42], [0, -0.85, 0], [-0.39, 0, -1.1]]}, {"site": "I2", "mean": -1.16, "tensor": [[-1.0, 0, 0.16], [0, -0.84, 0], [0.18, 0, -1.63]]}, {"site": "I3", "mean": -1.12, "tensor": [[-1.04, 0.16, 0.04], [0.28, -1.34, -0.1], [0.04, -0.05, -0.96]]}]}, "ground_state": {"method": "r²SCAN+rVV10", "program": "dft", "energy_above_hull_meV_per_atom": 0, "magnetic_order": "none"}, "notes_on_the_results": {"notes": ["Those differ slightly, which adds to the error of any difference between the runs, and can by itself fail a check.", "The field's k-mesh was a little too coarse. So HSE06's response is corrected by two thirds of the change that r²SCAN shows from that mesh to a converged one, since HSE06's electronic permittivity changed by about that share in our tests. Uncorrected, the mean electronic permittivity is 3.18."]}, "run_times": {"this_property": ["HSE06 single point (14 atoms, 6 k-points): 19 s on 16 vCPUs (AMD EPYC).", "HSE06 DFPT permittivity and Born charges with their ground state (14 atoms, 6 k-points): 15 min on 32 vCPUs (AMD EPYC).", "r²SCAN DFPT permittivity and Born charges with their ground state (14 atoms, 6 k-points): 1.7 min on 16 vCPUs (AMD EPYC).", "r²SCAN DFPT permittivity and Born charges with their ground state (14 atoms, 18 k-points, 48-point k-mesh for the density and further k-points of its own for the field's response): 68 s on 16 vCPUs (AMD EPYC).", "Together these used 8.6 vCPU-hours."]}}